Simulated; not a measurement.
{"formula": "Y2CuAuO4", "space_group": "P-6m2", "property": "dielectric response", "method": {"name": "r²SCAN perturbation theory, at 0 K", "program": "dft", "known_error": "In our tests against measurements, in r²SCAN, electronic permittivities under 5, in transition metals' compounds, were typically 10% off (4 crystals), and static ones under 20 were 4% off (85, mostly measured at room temperature)."}, "notes": ["Our six compounds of Cu had electronic permittivities 15 to 38% too high.", "The indices and the reflectance, at normal incidence, hold well below the gap and above the vibrations, and the polarisability is by Clausius and Mossotti's relation. A single permittivity is a mean over directions, and the single index and the reflectance follow from the mean electronic permittivity. The principal indices are listed lowest first, and the birefringence is their spread.", "Tensors have x along a and y in the plane of a and b, and a Born tensor is that of the atom at its site's listed position, with a row for each direction of the field. An element's sites are numbered in the structure's order.", "The listed frequencies are harmonic, at Γ and transverse, with each degenerate set given once. Stability away from Γ wasn't calculated.", "The static permittivity is for a cell that keeps its shape, so it leaves out any part from a piezoelectric strain.", "The values leave out spin–orbit coupling.", "The remaining notes are on the crystal's structure and ground state.", "r²SCAN binds monovalent Cu in oxides too weakly against divalent Cu and the metal, by about 0.1 eV for each Cu atom in our test against measurement. So it makes Cu₂O unstable against CuO and Cu, though the real one is stable.", "r²SCAN puts Cu's and Ag's filled d levels too high, so such a compound's gap is typically 0.8 to 1.5 eV too narrow, and can close."], "structure": {"cell": {"a": 3.545, "c": 11.691}, "sites": [["Y", "2g", 0, 0, 0.2421], ["Cu", "1c", "1/3", "2/3", 0], ["Au", "1f", "2/3", "1/3", 0.5], ["O", "2h", "1/3", "2/3", 0.1546], ["O", "2i", "2/3", "1/3", 0.3272]], "relaxed_in": "r²SCAN", "starting_structure": "a calculated one from the Open Quantum Materials Database"}, "values": {"static_permittivity": 10.7, "electronic_permittivity": 4.89, "ionic_permittivity": 5.79, "refractive_index": 2.21, "principal_refractive_indices": [2.12, 2.255, 2.255], "birefringence": 0.135, "reflectance_below_the_gap": 0.142, "electronic_polarisability_Å3_per_formula_unit": 17.1, "static_permittivity_tensor": [[11.6, 0, 0], [0, 11.6, 0], [0, 0, 8.91]], "electronic_permittivity_tensor": [[5.09, 0, 0], [0, 5.09, 0], [0, 0, 4.5]], "born_charges_e": [{"site": "Y", "mean": 4.01, "tensor": [[4.22, 0, 0], [0, 4.22, 0], [0, 0, 3.58]]}, {"site": "Cu", "mean": 0.44, "tensor": [[-0.06, 0, 0], [0, -0.06, 0], [0, 0, 1.44]]}, {"site": "Au", "mean": 0.41, "tensor": [[-0.28, 0, 0], [0, -0.28, 0], [0, 0, 1.79]]}, {"site": "O1", "mean": -2.22, "tensor": [[-2.07, 0, 0], [0, -2.07, 0], [0, 0, -2.52]]}, {"site": "O2", "mean": -2.21, "tensor": [[-1.98, 0, 0], [0, -1.98, 0], [0, 0, -2.67]]}], "infrared_active_frequencies_cm-1": [78, 122, 154, 236, 333, 398, 569, 715], "permittivity_that_each_adds": [0.31, 0.82, 0.11, 0.69, 3.17, 0.02, 0.65, 0.02], "other_optical_frequencies_cm-1": [33, 189, 301, 374, 653, 677], "highest_polar_longitudinal_frequency_cm-1": 729}, "ground_state": {"method": "r²SCAN", "program": "dft", "energy_above_hull_meV_per_atom": 95, "magnetic_order": "none"}, "notes_on_the_results": {"notes": ["Of the 5.79 that the ions add to the mean permittivity, 3.17 comes from the vibration at 333 cm⁻¹ (kinetic energy 82% O and 16% Y), 0.82 from that at 122 cm⁻¹ (67% Cu and 29% Y) and 0.69 from that at 236 cm⁻¹ (45% Cu, 43% Y and 11% O). The lowest vibration that adds 0.1 or more is at 78 cm⁻¹ (59% Au, 19% Y and 18% Cu), and adds 0.31. The polar vibrations' mean frequency, weighted by what each adds and taken over inverse squares, is 194 cm⁻¹.", "The lowest optical vibration's kinetic energy is 75% Y and 25% O, and the highest one's 85% O and 13% Cu."]}, "run_times": {"this_property": ["r²SCAN DFPT Γ-point phonons, permittivity and Born charges with their ground state (8 atoms, 192 k-points, further k-points of its own for the field's response): 48 s on 16 vCPUs (Intel Xeon)."]}}